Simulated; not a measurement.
{"formula": "CaH4As2O8", "space_group": "P-1", "property": "band gap's change with temperature", "method": {"name": "the non-adiabatic theory of Allen, Heine and Cardona, with r²SCAN's electrons and harmonic phonons from displaced atoms in a supercell", "program": "VASP 6.6.1, with our DFT code for the Born charges and the electronic permittivity; phonopy 4.13.0 to test the phonons; and our own scripts for the force constants", "known_error": "In our tests on tetrahedral group IV, III–V and II–VI semiconductors, 12 slopes near 300 K were typically 12% off measurement, mostly too gentle, and 15 zero-point shifts 40% off (most against the values in Miglio et al., arXiv:2011.12765), mostly too large in size, but other crystals may err far more: in LiH the method missed nearly all of the gap's measured fall from 0 to 300 K."}, "notes": ["The remaining notes are on the crystal's structure and ground state.", "The gap in r²SCAN is typically 20 to 30% too narrow, by our tests."], "values": {"slope_at_300_K_meV_per_K": null, "zero_point_shift_meV": null, "shift_at_300_K_meV": null}, "structure": {"cell": {"a": 5.724, "b": 7.681, "c": 8.545, "alpha": 110.28, "beta": 109.77, "gamma": 92.68}, "sites": [["Ca", "2i", 0.1866, 0.8116, 0.4163], ["H", "1a", 0, 0, 0], ["H", "1h", 0.5, 0.5, 0.5], ["H", "2i", 0.1401, 0.6056, 0.7614], ["H", "2i", 0.2243, 0.4841, 0.0085], ["H", "2i", 0.4227, 0.1766, 0.0691], ["As", "2i", 0.1704, 0.2326, 0.3135], ["As", "2i", 0.4851, 0.239, 0.8427], ["O", "2i", 0.0251, 0.0924, 0.3759], ["O", "2i", 0.0327, 0.4331, 0.3284], ["O", "2i", 0.1607, 0.1361, 0.1012], ["O", "2i", 0.2201, 0.3248, 0.8131], ["O", "2i", 0.2616, 0.5987, 0.1206], ["O", "2i", 0.4237, 0.7908, 0.9539], ["O", "2i", 0.4714, 0.3325, 0.4564], ["O", "2i", 0.497, 0.9405, 0.3267]], "relaxed_in": "r²SCAN", "starting_structure": "a measured one from the Crystallography Open Database"}, "ground_state": {"method": "r²SCAN", "program": "our DFT code", "energy_above_hull_meV_per_atom": 23, "band_gap_eV": 4.84, "magnetic_order": "none"}, "notes_on_the_results": {"notes": ["No shift is given. In r²SCAN it has an imaginary phonon, of 35i meV, away from Γ, so there are no harmonic vibrations to average over. That phonon's wave vector is (0.5, −0.5, 0), in the reciprocal axes of the cell that is given. Anharmonicity, which is left out, may still hold a warm crystal in this structure."]}, "run_times": {"this_property": ["Our DFT code, r²SCAN single point (30 atoms, 36 k-points): 7 s on 16 vCPUs (AMD EPYC).", "Our DFT code, r²SCAN DFPT permittivity and Born charges with their ground state (30 atoms, 36 k-points, further k-points of its own for the field's response): 26 s on 16 vCPUs (AMD EPYC).", "The learned potential PET-OMAD, relaxation, and quasi-harmonic phonons in supercells (30-atom unit cell): 7.7 min on 16 vCPUs (AMD EPYC).", "The learned potential PET-MAD, relaxation, and quasi-harmonic phonons in supercells (30-atom unit cell): 10 min on 16 vCPUs (AMD EPYC)."]}}